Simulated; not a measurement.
{"formula": "Sr2Cu2FeAlO7", "space_group": "Ima2", "property": "band gap", "method": {"name": "HSE06, without phonons or spin–orbit coupling", "program": "dft", "known_error": "In our tests on 44 magnetic insulators of 3d metals, HSE06 missed the measured gap, mostly an edge of absorption, by 0.7 eV on average, and was usually too wide."}, "notes": ["Excitations within a partly filled d shell can absorb light far below this gap.", "Coordinates of k are in the reciprocal axes of the conventional cell.", "The remaining notes are on the crystal's structure and ground state.", "r²SCAN binds monovalent Cu in oxides too weakly against divalent Cu and the metal, by about 0.1 eV for each Cu atom in our test against measurement. So it makes Cu₂O unstable against CuO and Cu, though the real one is stable.", "r²SCAN+U can choose the wrong magnetic order, or give one to a crystal that really has none."], "structure": {"cell": {"a": 22.893, "b": 5.332, "c": 5.263}, "sites": [["Sr", "8c", 0.1483, 0.0117, 0], ["Cu", "8c", 0.0592, 0.5008, 0.0071], ["Fe", "4b", 0.25, 0.5648, 0.9555], ["Al", "4a", 0, 0, 0.0062], ["O", "4b", 0.25, 0.606, 0.5963], ["O", "8c", 0.0536, 0.1788, 0.1859], ["O", "8c", 0.0545, 0.6775, 0.3302], ["O", "8c", 0.1721, 0.0293, 0.5167]], "relaxed_in": "r²SCAN+U (U = 2.5 eV on Fe)", "starting_structure": "a calculated one from the Materials Project"}, "values": {"band_gap_eV": 3.5, "gap_type": "indirect", "valence_top_at": "zone-boundary point k = (0.5, 0.5, 0)", "conduction_bottom_at": "zone-boundary point k = (0, 0.5, 0.5)", "least_direct_gap_eV": 3.57, "least_direct_gap_at": "zone-boundary point k = (0, 0.5, 0.5)", "sizes_of_the_largest_moments_within_atomic_spheres_μB": {"Fe": 3.75, "Cu": 0.7, "O": 0.17}}, "ground_state": {"method": "r²SCAN+U", "program": "dft", "energy_above_hull_meV_per_atom": 85, "band_gap_eV": 1.39, "magnetic_order": "antiferromagnetic"}, "notes_on_the_results": {"notes": ["The remaining notes are on the crystal's structure and ground state.", "The crystal's relaxation began in space group C2 with 26 atoms in the primitive cell, and ended within 0.03 Å of the higher symmetry of space group Ima2."]}, "run_times": {"this_property": ["HSE06 single point with band energies (26 atoms, 25 k-points, bands at 5 k-points, spin-polarised): 2.0 min on 16 vCPUs (AMD EPYC)."]}}